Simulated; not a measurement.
{"formula": "K2AuI", "space_group": "P2_1/m", "property": "spin–orbit splittings at the band edges", "method": {"name": "r²SCAN with spin–orbit coupling", "program": "dft", "known_error": "In our tests on 11 semiconductors with no atom heavier than tellurium, r²SCAN's split-off energies were typically 5% under the measured ones (in Carrier and Wei, arXiv:cond-mat/0403409), while its gaps are usually too narrow, and its spin splittings have had only one test against measurement (Sakano et al., arXiv:1205.3005)."}, "notes": ["The bands, and so the gap, were made self-consistent with spin–orbit coupling, with no atom moved.", "The crystal has an inversion, which with time reversal keeps every level twofold, so no band's spins are split.", "Coordinates of k are in the reciprocal axes of the conventional cell.", "The remaining notes are on the crystal's structure and ground state.", "In our tests on compounds of Rh, Ir, Pd, Pt or Au with oxygen or a halogen, the gap in r²SCAN+rVV10 was typically 30 to 50% narrower than HSE06's, which may itself be too wide."], "values": {"r²SCAN_gap_without_the_coupling_eV": 1.47, "r²SCAN_gap_with_the_coupling_eV": 1.42, "valence_top_at": "near k = (0.1, 0, −0.33)", "conduction_bottom_at": "near k = (0.5, 0.35, −0.5)", "valence_spin_splitting_meV": 0, "valence_spin_splitting_coefficient_α_eV_Å": 0, "conduction_spin_splitting_meV": 0, "conduction_spin_splitting_coefficient_α_eV_Å": 0}, "structure": {"cell": {"a": 6.698, "b": 4.884, "c": 9.128, "beta": 102.71}, "sites": [["K", "2e", 0.1708, 0.25, 0.1414], ["K", "2e", 0.3019, 0.25, 0.6885], ["Au", "2e", 0.6206, 0.25, 0.0355], ["I", "2e", 0.7761, 0.25, 0.5946]], "relaxed_in": "r²SCAN+rVV10", "starting_structure": "a calculated one from the Alexandria database"}, "ground_state": {"method": "r²SCAN+rVV10", "program": "dft", "energy_above_hull_meV_per_atom": 40, "magnetic_order": "none"}, "notes_on_the_results": {"notes": ["Without the coupling, neither edge is a threefold level that lies clear of the other bands, so no split-off energy is given."]}, "run_times": {"this_property": ["r²SCAN single point, 2 runs (8 atoms): 7 s (36 k-points) and 22 s (120 k-points) on 4 vCPUs (Intel Xeon).", "r²SCAN single point with band energies, 2 runs (8 atoms, 36 k-points): 24 s (bands at 48 k-points) and 32 s (bands at 79 k-points) on 4 vCPUs (Intel Xeon).", "r²SCAN+SOC single point with band energies (8 atoms, 36 k-points, with a search for the band edges over many further k-points): 12 s on 16 vCPUs (Intel Xeon).", "Together these used 8.9 vCPU-minutes."]}}